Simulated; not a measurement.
{"formula": "Ge3N4", "space_group": "Fd-3m", "property": "point defect", "of": {"defect": "Ge vacancy", "site": ["Ge", "16d", 0.5, 0.5, 0.5]}, "method": {"name": "HSE06 supercell at one k-point, with the atoms held where r²SCAN left them after a search in PBEsol, and corrected for its size", "program": "VASP 6.6.1, with our DFT code for the band gap and the permittivities, and pydefect 0.10.1 for the correction", "known_error": "This sort of defect wasn't checked systematically, but donors' levels deeper than 0.1 eV were 0.3 eV from measured ones on average, and anion vacancies' 0.5 eV."}, "notes": ["At a charge of −2 or above, the vacancy's holes can bond the anions around it in many ways. So further starting structures brought those anions together, or moved one towards the empty site. The most promising new structures, if any, were also relaxed in r²SCAN, and count where it finds them clearly lower. A still lower one isn't ruled out.", "The remaining notes are on the crystal's structure and ground state.", "The gap in r²SCAN is typically 20 to 30% too narrow, by our tests."], "caution": "Some of these results are doubtful; see the notes after them.", "structure": {"origin_choice": 2, "cell": {"a": 8.215}, "sites": [["Ge", "8a", 0.125, 0.125, 0.125], ["Ge", "16d", 0.5, 0.5, 0.5], ["N", "32e", 0.2581, 0.2581, 0.2581]], "relaxed_in": "r²SCAN", "starting_structure": "a calculated one from the Materials Project"}, "values": {"host_band_gap_eV": 3.44, "stable_charges": [4, 3, 2, 1, 0, -3, -4], "transition_levels": [{"charges": "+4/+3", "above_valence_band_eV": 0.47, "below_conduction_band_eV": 2.97}, {"charges": "+3/+2", "above_valence_band_eV": 0.91, "below_conduction_band_eV": 2.53}, {"charges": "+2/+1", "above_valence_band_eV": 1.1, "below_conduction_band_eV": 2.34}, {"charges": "+1/0", "above_valence_band_eV": 1.43, "below_conduction_band_eV": 2.01}, {"charges": "0/-3", "above_valence_band_eV": 1.88, "below_conduction_band_eV": 1.56}, {"charges": "-3/-4", "above_valence_band_eV": 2.11, "below_conduction_band_eV": 1.34}]}, "ground_state": {"method": "r²SCAN", "program": "our DFT code", "energy_above_hull_meV_per_atom": 108, "magnetic_order": "none"}, "notes_on_the_results": {"notes": ["Charges from +4 to −4 were calculated, in a supercell of 84 atoms whose images lie 10.1 Å apart. There, at one mean-value k-point, away from Γ, VASP relaxed 59 defect structures with PBEsol, and then, with r²SCAN, the best at each charge that the defect held. A relaxation stops, often at its first step in the second functional, once it is predicted to gain under 4 meV more in the first or 8 meV in the second, and that gain is counted. One that runs out of steps may have up to 50 meV left. The size correction (after Kumagai and Oba) uses a static permittivity of 14.8. Of two sites it is on the one that is lowest at a charge of −4, by 0.81 eV in PBEsol. Its other charges were started only there, and on another site its levels may differ.", "VASP then ran HSE06 on ten of the defect's structures and on the perfect cell, with the atoms held. Those are the states that were stable in r²SCAN or might become so, and the hybrid hasn't tested any other charge. The valence-band top is the perfect cell's highest level, moved by r²SCAN's step from its k-point to the true top, and the gap of 3.4 eV is HSE06's by our DFT code.", "As the Fermi level rises through the gap, the defect's charge goes from +4 to +3, then +2, then +1, then 0, then −3, then −4. (+4/+3) lies 0.47 eV above the valence-band top and 2.97 eV below the conduction-band bottom. (+3/+2) lies 0.91 eV above the valence-band top and 2.53 eV below the conduction-band bottom. (+2/+1) lies 1.10 eV above the valence-band top and 2.34 eV below the conduction-band bottom. (+1/0) lies 1.43 eV above the valence-band top and 2.01 eV below the conduction-band bottom. (0/−3) lies 1.88 eV above the valence-band top and 1.56 eV below the conduction-band bottom. It takes more than one electron at once (negative U), and there the charge −1 lies 0.56 eV higher and −2 lies 0.32 eV higher. (−3/−4) lies 2.11 eV above the valence-band top and 1.34 eV below the conduction-band bottom.", "Counting from the valence-band top, the study from r²SCAN's energies, in the same gap, has (+4/+3) at 0.40 eV; (+3/+2) at 0.89 eV; (+2/+1) at 1.03 eV; (+1/0) at 1.43 eV; (0/−1) at 1.62 eV; (−1/−2) at 1.66 eV; (−2/−3) at 2.01 eV; (−3/−4) at 2.29 eV.", "At a charge of −4, its 6 nearest N (at first 1.99 Å away) move about 0.15 Å outwards. At a charge of −3, with one unpaired electron and 65% of the atoms' spin on one N, its 6 nearest N (at first 1.99 Å away) move about 0.15 Å outwards. At a charge of 0, one N atom nearby moves 2.4 Å, into the empty site, and then has 3 N at 1.43 to 1.53 Å. At a charge of +1, with one unpaired electron and 47% of the atoms' spin on one N, one N atom nearby moves 2.6 Å, into the empty site, and then has 3 N at 1.39 to 1.43 Å. At a charge of +2, one N atom nearby moves 2.4 Å, into the empty site, and then has 3 N at 1.44 to 1.53 Å.", "At a charge of +4, HSE06 leaves a force of 1.3 eV/Å, net of any in the perfect cell, on an atom, so that state might gain up to some tenths of an eV by relaxing.", "At a charge of 0, +1 and +2 it has in effect become N on Ge's site beside a vacancy of N. No barrier to that change was calculated, so a plain vacancy may persist, with other levels. Only the nearest neighbours are listed, so longer bonds may be left out.", "The charge +2 is stable by only 0.10 eV, which is within this method's error, so it may not be stable at all. HSE06 often makes so wide a gap too narrow, by a few tenths of an eV or, in the widest, by over 2 eV, so levels may lie further from one edge or both than is given, and one just inside the true gap may be missed.", "The remaining notes are on the crystal's structure and ground state.", "The crystal lies 108 meV per atom above another structure of this formula, one from the Materials Project in space group P31c."]}, "run_times": {"this_property": ["Our DFT code, r²SCAN single point (14 atoms, 4×4×4 k-mesh): 5 s on 4 vCPUs (AMD EPYC).", "Our DFT code, HSE06 single point with band energies (14 atoms, 4×4×4 k-mesh, bands at 1 k-point): 16 s on 16 vCPUs (AMD EPYC).", "Our DFT code, r²SCAN single point with band energies (14 atoms, 5×5×5 k-mesh, bands at 4 k-points): 6 s on 4 vCPUs (AMD EPYC).", "Our DFT code, r²SCAN DFPT Γ-point phonons, permittivity and Born charges with their ground state (14 atoms, 5×5×5 k-mesh, further k-points of its own for the field's response): 42 s on 4 vCPUs (AMD EPYC 9R45).", "pydefect, finite-size charge corrections, 72 runs: 1 to 4 s each on 4 vCPUs, summing to 2.8 min.", "Its runs, timed or not, include those on the perfect crystal, and the semilocal search for the defect's structures."]}}